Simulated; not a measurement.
{"formula": "CaSc3Pt8", "space_group": "R3m", "property": "optical response and colour of a metal", "method": {"name": "r²SCAN", "program": "dft", "known_error": "In our tests on 21 metals, its reflectance near 633 nm missed the measured one by 4 percentage points in the median, but by 19 to 28 in copper, TiN and AuAl₂, and in an earlier test by 38 in VN."}, "notes": ["The spectrum is that of independent particles, without local fields or spin–orbit coupling. The free electrons' damping isn't calculated, but taken as 0.1 eV. The transitions between bands are smeared by 0.1 eV, and their lifetimes, which would smooth peaks and dips, are left out.", "A reflectance is a flat surface's at normal incidence, and the colour is that of its mirror reflection in daylight. They and ε are means over polarisations. The film is free-standing and has that mean ε, and the sunlight is AM1.5G. The sphere is far smaller than the wavelength, and a value for a range is a mean over photon energy.", "The lowest plasmon is taken as the first energy at which ε₁ rises through zero with an ε₂ under 2, or under 5 if that zero is sharp. The strongest peak of energy loss can lie far higher. Over 8 eV ε₁ often grazes zero, so the plasmon can be many eV wide, and another zero could have counted. Its energy hasn't been tested against measurement."], "structure": {"cell": {"a": 5.313, "c": 26.033}, "sites": [["Ca", "3a", 0, 0, 0], ["Sc", "3a", 0, 0, 0.1268], ["Sc", "3a", 0, 0, 0.5001], ["Sc", "3a", 0, 0, 0.6216], ["Pt", "3a", 0, 0, 0.3126], ["Pt", "3a", 0, 0, 0.8125], ["Pt", "9b", 0.1657, 0.8343, 0.3974], ["Pt", "9b", 0.1677, 0.8323, 0.8944]], "relaxed_in": "r²SCAN", "starting_structure": "a guess, made by putting other elements into a known structure and scaling its cell"}, "values": {"unscreened_plasma_energy_of_free_electrons_eV": 3.45, "polarisation_of_plasmon_and_onset": "none, as they are those of the mean ε", "lowest_plasmon_eV": 21.02, "interband_onset_eV": null, "reflectance_percent": {"450 nm": 64, "550 nm": 63, "633 nm": 62, "650 nm": 62}, "permittivity_at_633_nm": {"ε1": -2.4, "ε2": 33}, "interband_ε2": {"0.5 eV": 83, "0.75 eV": 33, "1 eV": 36, "1.25 eV": 35, "1.5 eV": 33, "2 eV": 32, "3 eV": 15, "5 eV": 6.2}, "plasmonic_quality_−ε1/ε2_at_633_nm": 0.07, "colour_CIELAB": {"L*": 84, "a*": -1, "b*": 0, "C*": 1}, "sunlight_absorbed_by_an_opaque_piece_percent": 37, "daylight_through_a_10_nm_film_percent": 14, "width_of_hyperbolic_range_eV": 0.0, "absorption_of_a_small_sphere_in_water_um2_per_um3": {"400 to 700 nm": 12, "700 to 1350 nm": 4.0}, "mean_interband_ε2_from_800_to_2500_nm": 39}, "ground_state": {"method": "r²SCAN", "program": "dft", "energy_above_hull_meV_per_atom": 171, "magnetic_order": "none"}, "notes_on_the_results": {"notes": ["The free electrons' plasma energy is 3.45 eV (3.4 across c and 3.5 along c). The mean ε₁ first rises through zero at 0.89 eV, but with an ε₂ of 31 that is too damped to count as a plasmon. The lowest zero that is sharp, or has little loss, is the plasmon at 21.02 eV.", "The mean ε₂ of the transitions between bands is already over 1 at 0.3 eV, the lowest energy that is looked at, so no onset is given. A clear window, in which it stays under 1 just above the plasmon, is looked for only where the plasmon lies under 5 eV.", "The absorption of a small sphere of it in water has no strong, clear peak between 0.5 and 5 eV, but rises to 79 μm² per μm³ by 5 eV. The sphere's plasmon needs ε₁ near −3.5 and a small ε₂."]}, "run_times": {"this_property": ["r²SCAN single point with independent-particle optics (12 atoms, 256 k-points, 218 bands, k·p interpolation between the k-points): 3.0 min on 4 vCPUs (Intel Xeon)."]}}